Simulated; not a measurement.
{"formula": "AgInSiSe4", "space_group": "I-4", "property": "relaxed structure and formation energy", "method": {"name": "r²SCAN+rVV10", "program": "dft", "known_error": "On compounds with a large volume per atom in our tests, it missed measured formation enthalpies by 0.06 eV per atom and volumes by 1.7% on average. Its competing phases and elements may have used one too. Put on one zero, their energies agreed within 0.13 meV per atom in nine of ten, but about one magnetic run in fifty ended in another state."}, "notes": ["A learned potential took the relaxation's first steps, and DFT finished it. No distortion of lower symmetry was looked for, except any that an order of spins or orbitals brings, so the crystal may be unstable against one.", "The hull is built from a list of measured and predicted phases of these elements, in the same method. Most of those were relaxed by a learned potential and then loosely by DFT, which in a few left the potential's cell as it was.", "In our tests the cohesive energies of 22 transition metals missed by 0.4 eV per atom on average, and a compound carries its elements' errors in proportion.", "The formation energy is relative to fcc Ag, fcc In, diamond Si and trigonal Se.", "Our list of phases has no other structure of this formula, so none was compared.", "r²SCAN+rVV10 puts Cu's and Ag's filled d levels too high, so such a compound's gap is typically 0.6 to 1.1 eV too narrow, and can close."], "structure": {"cell": {"a": 5.755, "c": 10.716}, "sites": [["Ag", "2a", 0, 0, 0], ["In", "2c", 0, 0.5, 0.25], ["Si", "2b", 0, 0, 0.5], ["Se", "8g", 0.1952, 0.2497, 0.6287]], "relaxed_in": "r²SCAN+rVV10", "before_relaxation": {"source": "a calculated one, made by putting other elements into a structure from the Materials Project or the Crystallography Open Database and relaxing it with the learned potential PET-OMat", "space_group": "I-4", "cell": {"a": 5.822, "c": 11.015}, "sites": [["Ag", "2a", 0, 0, 0], ["In", "2c", 0, 0.5, 0.25], ["Si", "2b", 0, 0, 0.5], ["Se", "8g", 0.1969, 0.2479, 0.6271]]}}, "values": {"formation_energy_eV_per_atom": -0.519, "energy_above_hull_meV_per_atom": 0, "cohesive_energy_eV_per_atom": 3.58, "band_gap_eV": 1.69, "gap_is_direct": false, "least_direct_gap_eV": 1.74, "density_g_per_cm3": 5.3, "volume_Å3_per_atom": 25.35, "magnetic_order": "none", "dimensions_of_bonding": 3, "is_polar": false, "nearest_neighbours_Å": {"Si–Se": 2.29, "In–Se": 2.61, "Ag–Se": 2.66}, "neighbours": {"Ag": "4 Se at 2.66 Å [AgSe₄ tetrahedron, angles 106 to 117°]", "In": "4 Se at 2.61 Å [InSe₄ tetrahedron, angles 104 to 120°]", "Si": "4 Se at 2.29 Å [SiSe₄ tetrahedron]", "Se": "1 Si at 2.29 Å, 1 In at 2.61 Å and 1 Ag at 2.66 Å"}, "shortest_distances_of_other_pairs_Å": {"Ag–In": 3.93, "In–Si": 3.93}, "lowest_mixture_of_other_formulas": [{"formula": "Ag2In2SiSe6", "space_group": "Cc", "share_of_atoms": 0.786, "formation_energy_eV_per_atom": -0.519, "structure_is_from": "the Materials Project"}, {"formula": "SiSe2", "space_group": "P2_1/c", "share_of_atoms": 0.214, "formation_energy_eV_per_atom": -0.504, "structure_is_by_analogy": true}], "energy_above_that_mixture_meV_per_atom": -3}, "notes_on_the_results": {"notes": ["Through its 4 Se, Ag shares corners with 4 In and 4 Si. Through its 4 Se, In shares corners with 4 Ag and 4 Si. Through its 4 Se, Si shares corners with 4 Ag and 4 In.", "The SiSe₂ in the mixture lies 15 meV per atom below a measured form, which is in space group Ibam (COD 2107125).", "No moments survive from a start with parallel spins.", "The band gap is indirect, from a point near k = (0.05, 0.6, 0) to Γ. The least direct gap lies at Γ. Here k is in the reciprocal axes of the conventional cell."]}, "run_times": {"relaxation_and_ground_state": ["The learned potential PET-MAD, first guess at the structure, which DFT may not use (7 atoms): 10 s on 4 vCPUs (Intel Xeon).", "r²SCAN+rVV10 single point, 2 runs (7 atoms): 16 s (245 k-points) and 20 s (4×4×4 k-mesh, spin-polarised) on 4 vCPUs (Intel Xeon).", "r²SCAN+rVV10 relaxation (7 atoms, 4×4×4 k-mesh, 5 steps): 16 s on 4 vCPUs (Intel Xeon 6975P-C).", "r²SCAN+rVV10 single point with band energies, 2 runs (7 atoms, 4×4×4 k-mesh): 8 s (bands at 13 k-points) and 10 s (bands at 63 k-points) on 4 vCPUs.", "Together these used 5.3 vCPU-minutes."]}}